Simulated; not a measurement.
{"formula": "Ag5AuF4", "space_group": "Cm", "property": "phonon spectrum", "method": {"name": "harmonic phonons by finite displacements in r²SCAN", "program": "The DFT code for the forces and phonopy 4.13 for the interpolation, with our own scripts for the force constants and sums", "known_error": "In our tests of r²SCAN on insulators without moments, the highest optical frequency at Γ, without any longitudinal shift, was typically 1.3% from the measured one (91 crystals) and the entropy at 298 K 1.2% (62), with nine in ten within about 6 and 4%, but one soft polar mode was 30% too low."}, "notes": ["The force constants are from frozen waves at 6 distinct wavevectors, on a superlattice that is at least 10 Å across.", "The LO–TO splitting is from Born charges and ε∞ found by perturbation theory with r²SCAN.", "The optical frequencies at Γ are without the shift of the longitudinal modes.", "The sums over the modes are given whether or not the crystal survives to each temperature, and leave out anharmonicity and thermal expansion.", "An instability between the calculated wavevectors could be missed, as could a weak one to a uniform strain.", "The Debye temperature is that of a Debye spectrum with the same mean frequency, and can lie far from the usual one, which rests on the sound waves.", "Wavevectors q are in the reciprocal axes of the conventional cell. After ≡ comes the shortest equivalent one.", "The values leave out spin–orbit coupling.", "The remaining notes are on the crystal's structure and ground state.", "r²SCAN puts Cu's and Ag's filled d levels too high, so such a compound's gap is typically 1 to 2 eV too narrow, and can close."], "caution": "Some of these results are doubtful; see the notes after them.", "values": {"has_imaginary_modes": false, "highest_frequency_cm-1": 347, "optical_frequencies_at_gamma_cm-1": [20, 49, 70, 75, 82, 87, 98, 108, 114, 116, 124, 126, 156, 156, 182, 185, 191, 199, 220, 222, 239, 249, 255, 273, 277, 285, 294], "highest_longitudinal_frequency_at_gamma_cm-1": 343, "frequencies_at_zone_boundary_cm-1": {"q = (1, 0, 0) ≡ (0, 1, 0)": [16, 20, 35, 52, 52, 67, 70, 84, 84, 90, 100, 106, 108, 130, 138, 164, 166, 175, 178, 185, 215, 218, 232, 243, 258, 258, 275, 279, 293, 326], "q = (1, 0, 1/2) ≡ (0, 1, 1/2)": [20, 35, 36, 48, 58, 66, 75, 77, 95, 98, 104, 111, 130, 133, 140, 148, 154, 170, 187, 190, 211, 212, 221, 242, 249, 267, 277, 277, 292, 307], "q = (0, 0, 1/2)": [21, 23, 34, 35, 65, 75, 75, 80, 86, 103, 104, 114, 117, 124, 138, 141, 170, 175, 175, 202, 208, 209, 228, 242, 252, 252, 279, 283, 283, 300], "q = (1/2, 1/2, 1/2)": [23, 31, 36, 42, 47, 69, 80, 81, 82, 95, 103, 109, 126, 130, 133, 146, 170, 178, 189, 193, 210, 215, 226, 234, 248, 261, 279, 282, 290, 323], "q = (1/2, 1/2, 0)": [29, 38, 42, 48, 62, 66, 77, 88, 95, 97, 107, 109, 124, 130, 137, 142, 153, 166, 188, 194, 206, 212, 228, 242, 251, 261, 276, 283, 296, 343]}, "dispersion_cm-1": {"(ζ, 0, 0)": {"ζ = 0": [0, 0, 0, 20, 49, 71, 75, 82, 87, 99, 108, 114, 117, 124, 126, 156, 156, 182, 185, 192, 199, 220, 228, 241, 255, 257, 273, 285, 289, 344], "ζ = 1/2*": [26, 40, 45, 51, 58, 69, 75, 81, 92, 94, 115, 116, 124, 133, 133, 142, 148, 168, 189, 194, 200, 215, 226, 244, 245, 268, 277, 285, 295, 340], "ζ = 1": [16, 20, 35, 52, 52, 67, 70, 84, 84, 90, 100, 106, 108, 130, 138, 164, 166, 175, 178, 185, 215, 218, 232, 243, 258, 258, 275, 279, 293, 326]}, "(0, ζ, 0)": {"ζ = 0": [0, 0, 0, 20, 49, 70, 75, 82, 88, 100, 108, 114, 116, 124, 126, 156, 156, 183, 191, 199, 212, 222, 225, 239, 249, 269, 277, 277, 294, 315], "ζ = 1/2": [7, 21, 34, 47, 53, 58, 75, 80, 85, 95, 98, 107, 110, 127, 142, 157, 160, 183, 184, 188, 215, 218, 235, 239, 249, 268, 272, 283, 291, 321], "ζ = 1": [16, 20, 35, 52, 52, 67, 70, 84, 84, 90, 100, 106, 108, 130, 138, 164, 166, 175, 178, 185, 215, 218, 232, 243, 258, 258, 275, 279, 293, 326]}, "(0, 0, ζ)": {"ζ = 0": [0, 0, 0, 20, 49, 70, 75, 83, 87, 99, 108, 114, 117, 126, 126, 156, 158, 182, 185, 192, 219, 220, 234, 242, 254, 255, 273, 280, 285, 299], "ζ = 1/4*": [19, 20, 30, 38, 56, 70, 74, 79, 88, 98, 106, 110, 115, 129, 136, 145, 159, 179, 184, 194, 214, 220, 229, 242, 254, 254, 277, 281, 283, 300], "ζ = 1/2": [21, 23, 34, 35, 65, 75, 75, 80, 86, 103, 104, 114, 117, 124, 138, 141, 170, 175, 175, 202, 208, 209, 228, 242, 252, 252, 279, 283, 283, 300]}}, "density_of_states": {"bin_width_cm-1": 20, "percent_of_modes": [1, 8, 7, 9, 9, 8, 6, 7, 5, 6, 6, 5, 6, 7, 7, 1, 2, 0]}, "mean_frequency_cm-1": 155, "mean_frequency_by_element_cm-1": {"Ag": 109, "Au": 86, "F": 228}, "debye_temperature_of_the_mean_frequency_K": 296, "widest_gap_cm-1": 0, "zero_point_energy_meV_per_atom": 28.7, "vibrational_free_energy_meV_per_atom": {"50 K": 27, "100 K": 22, "200 K": -2, "298 K": -36, "600 K": -185, "1000 K": -442}, "vibrational_entropy_J_per_K_mol_atoms": {"50 K": 6.6, "100 K": 15.5, "200 K": 29.1, "298 K": 38.2, "600 K": 55.1, "1000 K": 67.7}, "isochoric_heat_capacity_J_per_K_mol_atoms": {"50 K": 9.2, "100 K": 16.6, "200 K": 22.0, "298 K": 23.5, "600 K": 24.6, "1000 K": 24.8}, "isochoric_specific_heat_at_298_K_J_per_g_K": 0.29, "mean_on_site_force_constant_N_per_m": {"Ag": 100, "Au": 120, "F": 63}, "rms_displacement_along_one_axis_at_298_K_Å": null, "rms_displacement_along_one_axis_at_0_K_Å": null, "rms_displacement_by_axis_at_298_K_Å": null}, "structure": {"cell": {"a": 6.188, "b": 10.458, "c": 5.45, "beta": 113.61}, "sites": [["Ag", "2a", 0, 0, 0], ["Ag", "4b", 0.0274, 0.1349, 0.4536], ["Ag", "4b", 0.1131, 0.3658, 0.9967], ["Au", "2a", 0.6495, 0, 0.4417], ["F", "4b", 0.2151, 0.1606, 0.9241], ["F", "4b", 0.4183, 0.1554, 0.5295]], "relaxed_in": "r²SCAN", "starting_structure": "a calculated one from the Alexandria database"}, "ground_state": {"method": "r²SCAN", "program": "dft", "energy_above_hull_meV_per_atom": 36, "magnetic_order": "none"}, "notes_on_the_results": {"notes": ["No mode is imaginary at the wavevectors that were calculated. Between them the interpolation dips to 7i cm⁻¹ in a few modes, which is probably its own error. Calculated directly at q = (0, 1/2, 0), where it gave 7i, the lowest mode is 7 cm⁻¹.", "The zone's boundary is listed only where a wave doubles the cell. The softest mode there has 84% of its kinetic energy on Ag. Ag moves furthest.", "The spectrum has no gap wider than 6 cm⁻¹.", "The displacements are unsettled and may be far off, and the sums at 50 to 200 K are less sure than the rest, since they rest on the longest waves, which the interpolation makes too soft.", "The dispersion's lines are in the reciprocal axes of the conventional cell, and run from Γ up to the wave that doubles the primitive cell. A point with * is interpolated, which is least sure for the lowest branches, and can make a real mode imaginary. At ζ = 0 the longitudinal modes have their shift for that direction. Here the interpolation may well make the lowest modes too soft."]}, "run_times": {"this_property": ["r²SCAN single point, 34 runs (10 atoms): from 45 s (192 k-points) to 71 s (160 k-points) on 4 vCPUs (Intel Xeon), summing to 30 min.", "r²SCAN single point, 125 runs: from 15 s (20 atoms, 96 k-points) to 80 s (40 atoms, 40 k-points) on 16 vCPUs, summing to 61 min.", "r²SCAN DFPT permittivity and Born charges with their ground state (10 atoms, 150 k-points, further k-points of its own for the field's response): 84 s on 16 vCPUs (Intel Xeon).", "phonopy, phonon spectrum and thermal properties from given force constants (10 atoms): 3 s on 4 vCPUs (Intel Xeon).", "phonopy, phonon density of states from given force constants (10 atoms): 2 s on 4 vCPUs (Intel Xeon).", "phonopy, phonon dispersion from given force constants (10 atoms): 2 s on 4 vCPUs (Intel Xeon).", "Together these used 19 vCPU-hours."]}}